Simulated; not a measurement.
{"formula": "BaEuMgSb2", "space_group": "Cmc2_1", "property": "plasma frequency and Fermi velocity", "method": {"name": "r²SCAN+rVV10", "program": "The DFT code and BoltzTraP2 26.3.1", "known_error": "In our tests on 28 metals, its plasma frequencies missed the measured ones by 13% in the median and were mostly too high, most of all in the magnets Fe and FeSn, at 1.7 and 2.6 times the measured."}, "notes": ["BoltzTraP2 interpolated the bands from 763 irreducible k-points. The sums over the Fermi surface are at 300 K, without spin–orbit coupling. The plasma frequency is Drude's, unscreened. All electrons are taken to have one mean free path λ, which isn't calculated. Correlations that make electrons heavier are left out.", "These are the figures of the magnetic order that is given, and can change much with that order.", "The remaining notes are on the crystal's structure and ground state.", "r²SCAN can make the volume of a compound of divalent Eu 5% too small."], "caution": "Some of these results are doubtful; see the notes after them.", "structure": {"cell": {"a": 4.847, "b": 18.646, "c": 7.536}, "sites": [["Ba", "4a", 0, 0.1996, 0], ["Eu", "4a", 0, 0.0205, 0.2868], ["Mg", "4a", 0, 0.4069, 0.1206], ["Sb", "4a", 0, 0.1639, 0.5281], ["Sb", "4a", 0, 0.4405, 0.504]], "relaxed_in": "r²SCAN+rVV10", "starting_structure": "a calculated one from the Open Quantum Materials Database"}, "values": {"plasma_frequency_eV": 0.4, "rms_fermi_velocity_1e5_m_per_s": 1.59, "resistivity_times_mean_free_path_1e-16_ohm_m2": 589, "lowest_plasma_frequency_eV": 0.25, "highest_plasma_frequency_eV": 0.53, "resistivity_times_mean_free_path_along_best_axis_1e-16_ohm_m2": 404, "resistivity_times_mean_free_path_along_worst_axis_1e-16_ohm_m2": null, "spin_polarisation_of_current_percent": 77}, "ground_state": {"method": "r²SCAN+rVV10", "program": "dft", "energy_above_hull_meV_per_atom": 0, "magnetic_order": "ferromagnetic", "kind_of_order_is_decided_in_this_method": false}, "notes_on_the_results": {"notes": ["The plasma frequency is 0.53 eV along a, 0.37 along c and 0.25 along b, with a root mean square of 0.40.", "The resistivity times λ is 404 × 10⁻¹⁶ Ω m² along a, 554 along c and 1200 along b, with a harmonic mean of 589. A product of over 999 isn't given as a value, since it is only rough, and the k-mesh's noise can make it far too low.", "The mean plasma frequency is 0.37 eV for the majority spin and 0.14 eV for the minority spin, which add in squares. In these sums the two spins have 0.08 and 0.00 states per eV and atom. With one relaxation time, the current's spin polarisation is 77%, in favour of the majority spin.", "r²SCAN+rVV10 puts europium's filled 4f states too high, so the real crystal may be a semiconductor, with no Fermi surface.", "In this method it has few carriers, whose number rests on a slight overlap of the bands, so these figures are only rough.", "The remaining notes are on the crystal's structure and ground state.", "The magnetic order is undecided, since the lowest states are too close to rank with confidence.", "r²SCAN puts europium's filled 4f states too high, which often closes a gap, and then makes its magnetic order unreliable. In that functional the crystal's electrons nearly fill whole bands, so the real one may well be a semiconductor.", "Spin–orbit coupling takes the ground state's density of states at the Fermi level from 0.10 to 0.62 per eV per atom. So large a change may come from a sharp peak, and is then unreliable.", "r²SCAN+rVV10 can choose the wrong magnetic order in a metal."]}, "run_times": {"this_property": ["r²SCAN+rVV10 single point with band energies, 8 runs (10 atoms, 320 k-points, spin-polarised): from 30 s (bands at 51 k-points) to 2.6 min (bands at 320 k-points) on 16 vCPUs, summing to 12 min.", "BoltzTraP2, band interpolation and Boltzmann transport, 4 runs (10 atoms, 17 bands): from 4 s (51 irreducible k-points) to 9 s (763 irreducible k-points) on 4 vCPUs (AMD EPYC), summing to 22 s.", "Together these used 3.3 vCPU-hours."]}}